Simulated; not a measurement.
{"subject": "a clean grain boundary", "material": "Ir (fcc)", "boundary": "Σ77 (8-23)[11-2] symmetric tilt boundary", "method": "Plane-wave PAW DFT in our DFT code, at 0 K, without vibrations or spin–orbit coupling. The cell is a periodic bicrystal of 108 atoms, with two equivalent boundaries about 12 Å apart. r²SCAN relaxed its atoms (to 0.01 eV/Å, from a shaken start in place of the program's test for saddles) and its third vector, with the other two held at r²SCAN's bulk lattice. The boundary's energy is the bicrystal's excess over the perfect crystal, on the same k-points in the plane. The work of separation is the energy to part one boundary into two faces in the same repeat, so it has no plastic work and no larger reconstruction. The faces are as the cut leaves them, and may keep part of the boundary. r²SCAN relaxed the faces on a coarser mesh, and their energy is on the bicrystal's. The values in PBEsol and RPBE are single points on r²SCAN's structures, scaled evenly to each method's own bulk volume. The bicrystal's mesh has 52 k-points, a Gaussian smearing of 0.15 eV is extrapolated to none, and the smooth cutoff's middle is 570 eV in r²SCAN, 450 eV in PBEsol and 450 eV in RPBE. The search for lower electronic states was on for these energies.", "search": "Potentials only proposed the structures. 3,058 trials, many with annealing, varied the grains' slide and the boundary's number of atoms, in repeats of up to 2 coincidence cells. Most ran on the learned potential NEP89, and the learned potential PET-MAD ranked the best. The first two searches, which were independent, ended on the same energy. r²SCAN relaxed 5 candidates, and this is the lowest that ended soundly, or the simplest within 0.003 J/m² plus 0.7% of it. The cut is the weakest that the potential found among 103 flat and wavy ones, with the two weakest compared in r²SCAN.", "lab_check": "This sort missed its lab check, of clean boundaries in metals. The median of three of our higher-energy boundaries stood for a polycrystal. The energies were measured hot, and ours are at 0 K. Works of separation are unchecked.", "our_tests": "These are of samples from all our crystals. Of 62 boundaries searched again, about three times as long and from other seeds, 4 fell by 3 to 5% in energy and no other by over 1%. In 30, grains 1.7 times as thick changed the energy by 1.3% on average (at most 6.5%), and the excess volume by 0.03 Å (10% of its mean). Relaxing 13 again, with no symmetry and the program's own tolerances and test for saddles, left 12 within 0.5%, while one grain of the other transformed. On six, VASP's r²SCAN was within 3% of our DFT code's in the work of separation, and in the energy within 4%, or 0.003 J/m² for a twin of 0.02.", "geometry": {"relation": "The upper grain is the lower one turned by 180° about the boundary's normal.", "disorientation_deg": 48.5, "lower_grain's_directions": {"x": "[11-2]", "y": "[1 19 10]"}, "r²SCAN_lattice_constants_A": [3.845, 3.845, 3.845], "in_series": ["symmetric tilt about [11-2], at 72.6° (the tilt angle, which is 0° on (1-10))"]}, "boundary_energy_J_m2": {"r²SCAN": 1.744, "PBEsol": 1.882, "RPBE": 1.589}, "work_of_separation_J_m2": {"r²SCAN": 4.68, "PBEsol": 4.97, "RPBE": 3.8}, "agreement": "The methods agree on the sign of the boundary's energy, and span 17% of r²SCAN's value. The methods agree on the sign of the work of separation, and span 25% of r²SCAN's value.", "r²SCAN_form": {"about": "A bond joins atoms within 3.28 Å. An atom is disturbed if its nearest shells, of twelve or more atoms, lie, as a root mean square, over a tenth of the shortest bond from their places in either grain. A hole's radius is the distance from its middle to the nearest nucleus. Counts are for one boundary.", "excess_volume_A3_per_A2": 0.34, "repeat_in_coincidence_cells": 1, "repeat's_area_A2": 64.9, "the_boundary's_plane_is": "no mirror or glide plane", "disturbed_atoms_per_nm2": 29.3, "net_bonds_missing_per_nm2": 18.5, "bonds_cut_in_separation_per_nm2": 41.6, "shortest_distances_A": {"bicrystal": {"Ir–Ir": 2.45}, "bulk": {"Ir–Ir": 2.72}}, "roomiest_hole's_radius_A": {"bicrystal": 2.25, "bulk": 1.92}}, "r²SCAN_sites": {"about": "The 12 most disturbed of the boundary's unlike sites, and then the bulk's.", "columns": ["element", "height_over_the_boundary_A", "in_each_repeat", "bonds", "shortest_bond_A", "mean_bond_A", "voronoi_volume_A3", "bader_charge_e"], "rows": [["Ir", -0.18, 1, 9, 2.45, 2.6, 14.4, -0.06], ["Ir", -0.05, 1, 11, 2.7, 2.87, 17.4, -0.01], ["Ir", -0.25, 1, 12, 2.75, 2.8, 15.8, -0.01], ["Ir", -0.21, 1, 12, 2.66, 2.72, 14.5, -0.03], ["Ir", -0.23, 1, 12, 2.71, 2.76, 15.1, -0.03], ["Ir", 1.64, 1, 9, 2.45, 2.67, 16.2, 0.02], ["Ir", -1.05, 1, 9, 2.62, 2.7, 17.2, 0.02], ["Ir", 1.03, 1, 10, 2.47, 2.64, 14.5, -0.01], ["Ir", -1.63, 1, 11, 2.62, 2.79, 16.1, -0.01], ["Ir", 1.13, 1, 11, 2.67, 2.76, 15.7, 0.01], ["Ir", -1.55, 1, 11, 2.63, 2.72, 15.0, 0.0], ["Ir", -1.45, 1, 11, 2.47, 2.67, 13.9, -0.01], ["Ir", "bulk", null, 12, 2.72, 2.72, 14.2, 0.0]]}, "r²SCAN_other_forms": [{"repeat_in_coincidence_cells": 1, "boundary_energy_J_m2": 1.76, "excess_volume_A3_per_A2": 0.31}, {"repeat_in_coincidence_cells": 1, "boundary_energy_J_m2": 1.766, "excess_volume_A3_per_A2": 0.34}], "r²SCAN_structure": {"about": "The relaxed bicrystal, in Cartesian Å. One boundary lies at z = 12.17, and the other at about 0.", "cell": [[4.709, 0.0, 0.0], [-1.57, 13.774, 0.0], [0.0, 0.0, 24.337]], "atoms": ["Ir 1.21 7.92 1.03", "Ir 0.40 10.51 1.06", "Ir -0.39 13.11 1.08", "Ir 0.42 2.03 1.13", "Ir -0.43 4.50 1.64", "Ir 3.52 7.13 1.98", "Ir 2.74 9.78 2.09", "Ir 1.96 12.38 2.14", "Ir 2.77 1.19 2.16", "Ir 1.92 3.71 2.57", "Ir 1.18 6.28 2.98", "Ir 0.36 8.97 3.24", "Ir -0.40 11.58 3.34", "Ir 0.40 0.37 3.45", "Ir 4.29 2.87 3.74", "Ir 3.52 5.47 4.02", "Ir 2.72 8.17 4.30", "Ir 1.94 10.77 4.44", "Ir 1.18 13.35 4.58", "Ir 1.94 2.09 4.84", "Ir 1.17 4.66 5.06", "Ir 0.38 7.33 5.34", "Ir -0.41 9.99 5.57", "Ir -1.18 12.55 5.73", "Ir 4.30 1.29 5.97", "Ir 3.53 3.86 6.15", "Ir 2.73 6.49 6.38", "Ir 1.94 9.17 6.64", "Ir 1.17 11.74 6.88", "Ir 1.94 0.50 7.08", "Ir 1.17 3.06 7.26", "Ir 0.39 5.67 7.43", "Ir -0.42 8.35 7.68", "Ir -1.19 10.96 7.97", "Ir 2.73 13.47 8.25", "Ir 3.52 2.25 8.37", "Ir 2.76 4.86 8.49", "Ir 1.94 7.56 8.73", "Ir 1.17 10.15 9.05", "Ir 0.38 12.66 9.45", "Ir 1.17 1.46 9.57", "Ir 0.39 4.04 9.63", "Ir -0.40 6.70 9.76", "Ir 3.52 9.37 10.13", "Ir 2.71 11.83 10.54", "Ir 3.51 0.69 10.62", "Ir 2.73 3.30 10.66", "Ir 1.91 5.90 10.72", "Ir 1.10 8.54 11.12", "Ir -0.43 13.64 11.92", "Ir 0.37 2.52 11.94", "Ir -0.42 5.13 11.95", "Ir 3.42 7.65 11.99", "Ir 0.31 10.94 12.12", "Ir 1.93 5.85 13.19", "Ir 2.74 3.26 13.23", "Ir 3.53 0.66 13.25", "Ir 2.72 11.75 13.30", "Ir 3.57 9.27 13.81", "Ir -0.38 6.64 14.15", "Ir 0.40 3.99 14.26", "Ir 1.18 1.40 14.31", "Ir 0.37 12.58 14.33", "Ir 1.22 10.07 14.73", "Ir 1.95 7.50 15.15", "Ir 2.78 4.80 15.41", "Ir 3.54 2.20 15.51", "Ir 2.74 13.41 15.62", "Ir -1.15 10.91 15.91", "Ir -0.38 8.31 16.19", "Ir 0.42 5.61 16.47", "Ir 1.20 3.00 16.61", "Ir 1.96 0.42 16.75", "Ir 1.20 11.68 17.01", "Ir 1.97 9.12 17.23", "Ir 2.76 6.44 17.51", "Ir 3.55 3.79 17.74", "Ir 4.32 1.22 17.89", "Ir -1.16 12.49 18.14", "Ir -0.39 9.91 18.32", "Ir 0.41 7.28 18.55", "Ir 1.20 4.61 18.81", "Ir 1.97 2.03 19.05", "Ir 1.20 13.27 19.25", "Ir 1.97 10.72 19.43", "Ir 2.75 8.10 19.60", "Ir 3.55 5.43 19.85", "Ir 4.33 2.81 20.14", "Ir 0.41 0.31 20.42", "Ir -0.38 11.52 20.54", "Ir 0.38 8.91 20.66", "Ir 1.20 6.21 20.90", "Ir 1.97 3.63 21.22", "Ir 2.76 1.11 21.61", "Ir 1.97 12.31 21.74", "Ir 2.75 9.73 21.80", "Ir 3.54 7.07 21.93", "Ir -0.38 4.40 22.30", "Ir 0.43 1.94 22.71", "Ir -0.37 13.09 22.79", "Ir 0.41 10.47 22.83", "Ir 1.23 7.87 22.89", "Ir 2.03 5.23 23.29", "Ir 3.57 0.13 24.09", "Ir 2.77 11.26 24.10", "Ir 3.56 8.64 24.12", "Ir -0.28 6.13 24.16", "Ir 2.83 2.84 24.29"]}, "run_times": ["search for the boundary's low forms, on the learned potential NEP89 (in LAMMPS) and the learned potential PET-MAD, 2 runs: 974 to 1,277 s each on 16 vCPUs (AMD EPYC, Intel Xeon).", "r²SCAN relaxation of the bulk, in our DFT code (1 atoms): 14 s on 16 vCPUs (AMD EPYC).", "r²SCAN relaxation of one form of the boundary, with single points of it and of the perfect crystal, in our DFT code, 4 runs (108 to 112 atoms): 738 to 1,649 s each on 16 vCPUs (AMD EPYC, Intel Xeon).", "r²SCAN relaxation of one form of the boundary, with single points of it and of the perfect crystal, in our DFT code (212 atoms): 1,344 s on 32 vCPUs (AMD EPYC).", "r²SCAN single points of the bicrystal and the perfect crystal, in our DFT code, 3 runs (108 to 112 atoms): 1,640 to 1,974 s each on 32 vCPUs (AMD EPYC).", "search for the weakest cut, on the learned potential PET-MAD (108 atoms): 206 s on 16 vCPUs (AMD EPYC).", "r²SCAN relaxation and single point of the cleaved cell, in our DFT code, 2 runs (108 atoms): 1,650 to 2,127 s each on 32 vCPUs (AMD EPYC).", "PBEsol relaxation of the bulk, in our DFT code (1 atoms): 16 s on 16 vCPUs (AMD EPYC).", "PBEsol single points of the bicrystal and the perfect crystal, in our DFT code (108 atoms): 890 s on 16 vCPUs (AMD EPYC).", "PBEsol single point of the cleaved cell, in our DFT code (108 atoms): 575 s on 32 vCPUs (AMD EPYC).", "RPBE relaxation of the bulk, in our DFT code (1 atoms): 12 s on 16 vCPUs (AMD EPYC).", "RPBE single points of the bicrystal and the perfect crystal, in our DFT code (108 atoms): 967 s on 16 vCPUs (AMD EPYC).", "RPBE single point of the cleaved cell, in our DFT code (108 atoms): 574 s on 32 vCPUs (AMD EPYC)."]}